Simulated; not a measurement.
{"formula": "NiRuF6", "space_group": "R-3", "property": "surface energy and band edges", "of": {"face": "(1 0 -1 1)", "terminations": ["Ni, with F at 0.44 Å beneath it as cut", "F, with F at 0.62 Å and F at 1.21 Å beneath it as cut"]}, "method": {"name": "r²SCAN+U (U = 2.4 eV on Ni) on a slab", "program": "dft"}, "notes": ["The cut breaks 12.7 Ni–F (1.98 to 2.01 Å) bonds per nm², for the two new faces together.", "The slab's two sides differ, so its energy and stress are their means, and any pair of numbers is in the order of the terminations.", "With a U, the d or f electrons at a face may have several states, and no other was sought.", "The slab is bare and stoichiometric. A learned potential (PET-OMat) chose its cut and starting positions, from which r²SCAN+U relaxed it, with its middle held.", "The remaining notes are on the crystal's structure and ground state.", "r²SCAN+U can choose the wrong magnetic order, or give one to a crystal that really has none."], "caution": "Some of these results are doubtful; see the notes after them.", "structure": {"cell": {"a": 4.946, "c": 13.698}, "sites": [["Ni", "3a", 0, 0, 0], ["Ru", "3b", 0, 0, 0.5], ["F", "18f", 0.009, 0.3608, 0.2492]], "relaxed_in": "r²SCAN+U (U = 2.4 eV on Ni)", "starting_structure": "a calculated one, made by putting other elements into a structure from the Materials Project or the Crystallography Open Database and relaxing it with the learned potential PET-OMat", "slab": {"atoms": 48, "thickness_A": 12.3, "surface_cell": {"a": 5.41, "b": 8.77, "gamma": 84.6}}}, "values": {"mean_surface_energy_J_per_m2": null, "ionisation_energy_eV": null, "electron_affinity_eV": null}, "ground_state": {"method": "r²SCAN+U", "program": "dft", "energy_above_hull_meV_per_atom": 0, "magnetic_order": "antiferromagnetic"}, "notes_on_the_results": {"notes": ["More than 3.5 Å below the face, neighbouring atoms move 0.9 Å against each other as the slab relaxes, so it may no longer be a piece of this crystal. So its figures are unreliable, and none is given as a value.", "The remaining notes are on the crystal's structure and ground state.", "In its magnetic order, a distortion strains the crystal by up to 0.8% and shifts atoms by up to 0.02 Å, which is averaged out in the structure that is given.", "The crystal has moments on Ru, which has no U, and in our tests on such compounds the gap in r²SCAN+U was typically a third of HSE06's.", "The ground state leaves out spin–orbit coupling, which is strong on Ru, and can change or remove the moments, and with them the order and any gap."], "on_the_method": {"known_error": "None applies, since it gives no value."}}, "run_times": {"this_property": ["The learned potential PET-OMat, first guess at the structure, which DFT may not use (16 atoms): 10 s on 4 vCPUs (AMD EPYC).", "The learned potential PET-OMat, screening and relaxations of candidate slabs, 4 runs: from 3.9 min (at most 96 atoms, 1 face) to 11 min (at most 96 atoms, 13 faces) on 16 vCPUs (AMD EPYC), summing to 24 min.", "r²SCAN+U relaxation in a fixed cell, 8 runs (spin-polarised, cell with vacuum): from 1.9 min (32 atoms, 25 k-points, 6 steps) to 9.6 min (80 atoms, 40 k-points, 6 steps) on 16 vCPUs (AMD EPYC), summing to 30 min.", "r²SCAN+U single point, 14 runs (spin-polarised): from 23 s (16 atoms, 180 k-points) to 16 min (80 atoms, 77 k-points, cell with vacuum) on 16 vCPUs (AMD EPYC), summing to 57 min.", "r²SCAN+U single point with band energies, 4 runs (spin-polarised): from 9 s (16 atoms, 48 k-points, bands at 1 k-point) to 20 min (80 atoms, 77 k-points, bands at 29 k-points, cell with vacuum) on 16 vCPUs (AMD EPYC), summing to 25 min.", "HSE06 single point with band energies (16 atoms, 48 k-points, bands at 3 k-points, spin-polarised): 51 s on 16 vCPUs (AMD EPYC).", "HSE06 single point, 2 runs (spin-polarised, cell with vacuum): 3.1 min (32 atoms, 12 k-points) and 12 min (48 atoms, 15 k-points) on 16 vCPUs (AMD EPYC).", "Together these used 40 vCPU-hours.", "These runs were for 4 cuts of its faces together."]}}